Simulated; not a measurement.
{"formula": "RbSb2", "space_group": "C2/m", "property": "point defect", "of": {"defect": "Sb vacancy", "site": ["Sb", "4i", 0.4331, 0, 0.1847]}, "method": {"name": "r²SCAN+rVV10 supercell at one k-point, searched from several starting structures in PBEsol, corrected for its size, and set against HSE06's band edges", "program": "VASP 6.6.1, with our DFT code for the band edges and the permittivity, and pydefect 0.10.1 for the correction"}, "notes": ["Charges from +3 to −1 were calculated, in a supercell of 48 atoms whose images lie 12.0 Å apart. There, at one mean-value k-point, away from Γ, VASP relaxed twelve defect structures with PBEsol, and then, with r²SCAN+rVV10, the best at each charge that the defect held. A relaxation stops, often at its first step in the second functional, once it is predicted to gain under 4 meV more in the first or 8 meV in the second, and that gain is counted. One that runs out of steps may have up to 50 meV left. The size correction (after Kumagai and Oba) uses a static permittivity of 7.3 to 12.7 by axis. Of two sites it is on the one that is lowest at a charge of +1, by 0.29 eV in PBEsol. Its other charges were started only there, and on another site its levels may differ.", "The remaining notes are on the crystal's structure and ground state.", "Without spin–orbit coupling, a narrow gap in r²SCAN+rVV10 of a compound of Sb, Te, Hg or Tl can be too wide as well as too narrow."], "values": {"host_band_gap_eV": 0.88, "stable_charges": [0, -1], "transition_levels": [{"charges": "0/-1", "above_valence_band_eV": 0.08, "below_conduction_band_eV": 0.8, "kind": "shallow acceptor"}], "formation_energy_with_fermi_level_at_valence_band_top_eV": {"0": 0.96, "-1": 1.04}, "formation_energy_with_fermi_level_in_mid_gap_eV": 0.6, "growth_for_these_energies": {"favours_the_defect": "most", "chemical_potentials_from_elements_at_0_K_eV": {"Sb": -0.06}, "in_equilibrium_with": ["solid RbSb from the Materials Project"]}, "opposite_growth": {"chemical_potentials_from_elements_at_0_K_eV": {"Sb": 0.0}, "in_equilibrium_with": ["elemental Sb"], "adds_to_formation_energy_eV": 0.06}}, "structure": {"cell": {"a": 13.911, "b": 4.166, "c": 8.592, "beta": 105.25}, "sites": [["Rb", "4i", 0.1637, 0, 0.1993], ["Sb", "4i", 0.0968, 0, 0.6093], ["Sb", "4i", 0.4331, 0, 0.1847]], "relaxed_in": "r²SCAN+rVV10", "starting_structure": "a calculated one from the Materials Project"}, "ground_state": {"method": "r²SCAN+rVV10", "program": "our DFT code", "energy_above_hull_meV_per_atom": 0, "magnetic_order": "none"}, "notes_on_the_results": {"notes": ["Aligned by the mean electrostatic potential, HSE06's valence-band top lies 0.16 eV below r²SCAN+rVV10's, and its conduction-band bottom 0.13 eV above r²SCAN+rVV10's, whose gap is 0.59 eV with the supercell's settings. These values leave out spin–orbit coupling, which narrows the ground state's gap by 0.05 eV. Unless it is said below, a deep level stays put while those edges move, so its depth changes by that edge's shift.", "The level (0/−1) is shallow: no deeper state of its hole was found by a search that began in PBEsol, and a hydrogen-like model with a calculated band mass of 0.66 free-electron masses binds it by roughly 0.082 eV.", "At a charge of −1, its 2 nearest Sb (at first 2.83 Å away) move about 0.5 Å inwards."], "on_the_method": {"known_error": "This sort of defect wasn't checked systematically, but donors' levels deeper than 0.1 eV were 0.4 eV from measured ones on average, and anion vacancies' 0.6 eV; formation energies were 0.5 eV off for Schottky and Frenkel pairs, nearly all in halides, and a like calculation of neutral oxygen vacancies was 0.8 eV off."}}, "run_times": {"this_property": ["Our DFT code, r²SCAN single point, 2 runs (6 atoms): 6 s (36 k-points) and 29 s (200 k-points) on 4 vCPUs.", "Our DFT code, r²SCAN single point with band energies (6 atoms, 120 k-points, bands at 168 k-points): 10 s on 16 vCPUs (AMD EPYC).", "Our DFT code, r²SCAN single point with band energies (6 atoms, 120 k-points, bands at 35 k-points): 13 s on 4 vCPUs (AMD EPYC).", "Our DFT code, HSE06 single point with band energies (6 atoms, 80 k-points, bands at 4 k-points): 2.6 min on 16 vCPUs (AMD EPYC).", "Our DFT code, r²SCAN single point with band energies (6 atoms, 96 k-points, bands at 4 k-points): 10 s on 4 vCPUs (AMD EPYC).", "Our DFT code, r²SCAN DFPT Γ-point phonons, permittivity and Born charges with their ground state (6 atoms, 120 k-points, 605-point k-mesh for the density and further k-points of its own for the field's response): 52 s on 16 vCPUs (AMD EPYC).", "pydefect, finite-size charge corrections, 11 runs: 2 s each on 4 vCPUs, summing to 22 s.", "Its runs, timed or not, include those on the perfect crystal, and any on an element, but not those behind its hull of competing phases."]}}